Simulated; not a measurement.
{"formula": "EuB4O7", "space_group": "Pmn2_1", "property": "band gap", "method": {"name": "HSE06, without phonons or spin–orbit coupling", "program": "our DFT code", "known_error": "In our tests on three rock-salt chalcogenides of divalent europium, HSE06's gap was 1 to 1.5 eV narrower than the measured one, and we have no test on its other compounds."}, "notes": ["With divalent europium this gap depends on the code: VASP's is usually about 0.3 eV narrower than our DFT code's.", "HSE06 with spin–orbit coupling isn't set up here for magnets.", "The remaining notes are on the crystal's structure and ground state.", "r²SCAN can make the volume of a compound of divalent Eu 5% too small.", "r²SCAN puts europium's filled 4f states too high, so the real gap may be much wider than r²SCAN's.", "r²SCAN can choose the wrong magnetic order, or give one to a crystal that really has none."], "caution": "The crystal's structure or ground state is in some doubt; see the notes after the results.", "structure": {"cell": {"a": 10.723, "b": 4.43, "c": 4.237}, "sites": [["Eu", "2a", 0, 0.2101, 0], ["B", "4b", 0.1216, 0.6739, 0.4721], ["B", "4b", 0.2489, 0.822, 0.9969], ["O", "2a", 0, 0.7723, 0.5786], ["O", "4b", 0.1355, 0.7264, 0.1361], ["O", "4b", 0.1415, 0.3572, 0.544], ["O", "4b", 0.2222, 0.8681, 0.64]], "relaxed_in": "r²SCAN", "starting_structure": "a measured one from the Crystallography Open Database"}, "values": {"band_gap_eV": 4.83, "gap_type": "direct", "valence_top_at": "Γ", "conduction_bottom_at": "Γ", "least_direct_gap_eV": 4.83, "band_gap_with_spin_orbit_eV": null}, "ground_state": {"method": "r²SCAN", "program": "our DFT code", "energy_above_hull_meV_per_atom": 0, "band_gap_eV": 2.42, "magnetic_order": "ferromagnetic", "kind_of_order_is_decided_in_this_method": false}, "notes_on_the_results": {"notes": ["Both edges belong to the majority spin.", "The remaining notes are on the crystal's structure and ground state.", "Going by its formulas, the lowest mixture of competing phases holds more trivalent Eu than the crystal does. r²SCAN binds that ion too weakly, and so puts the crystal too low against that mixture.", "The magnetic order is undecided, since the lowest states are too close to rank with confidence.", "The gap depends on the order: in r²SCAN and on the same k-points, another state, with opposed spins and no net moment, has a gap that is 0.21 eV wider."]}, "run_times": {"this_property": ["Our DFT code, HSE06 single point with band energies (24 atoms, 36 k-points, bands at 4 k-points, spin-polarised): 52 s on 16 vCPUs (AMD EPYC)."]}}